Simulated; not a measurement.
{"property": "core-level binding energies and their shifts (XPS)", "surface": "amorphous Al₂O₃ with 7.2 F per nm²", "species": "aniline (aniline), adsorbed whole. Its N is bonded to 1 Al of the surface. Within the slab 1 Al–F bond opened.", "structure_from": "r²SCAN+rVV10 in our DFT code relaxed it, after a search with a learned potential. It's the lowest structure found in which the adsorbate stays whole, and its reactions, which may lead lower, weren't searched for. In that functional it lies at -2.00 eV from the clean slab and the free adsorbate.", "series": ["Core levels after adsorption of aniline on amorphous Al₂O₃, changing how the surface is ended"], "slab": "The slab was cut from a glass that the learned potential PET-MAD-S 1.6 quenched from the melt, and that r²SCAN+rVV10 relaxed to zero stress. Its lower part is held, and carries three split water molecules. That potential placed the water, and annealed the slab, and r²SCAN+rVV10 then chose among several forms. The top's F atoms took the places of the hydroxyls from four split water molecules. Here its cell has 36 Al, 53 O, 8 F, 13 H, N and 6 C in all, on 1.11 nm², which makes 0.90 of the added species per nm². This is one patch of 1.1 nm² of one glass, whose sites differ from each other and from other patches'. The clean face is metastable, as a rearranged form of a slab of 103 atoms lies about 1.2 eV lower in r²SCAN+rVV10.", "definition": "A binding energy is the energy that takes one electron out of that atom's core shell, with the other electrons relaxed and the nuclei held, as in the main line of an X-ray photoelectron spectrum (XPS). It counts from the clean face's vacuum level, with the substrate's own lines held where they are on the clean face, as spectra are aligned in practice. A measured spectrum counts from the sample's Fermi level, and so lies several eV lower, so it's the distances between the lines here, the substrate's included, that compare with one. A shift is this line less the other, so that a positive one is a higher binding energy. Its initial-state part is the change in the depth of the shell's Kohn–Sham level without a hole, and its final-state part is the rest, which is negative where the hole is better screened. Satellites, multiplets and vibrations are left out.", "method": "Plane-wave PAW DFT in VASP 6.6.1, in r²SCAN, HSE06 and PBEsol, all on that one structure, with a cutoff of 450 eV, real-space projectors, Gaussian smearing of 0.05 eV, the Γ point, and the Coulomb kernel cut off across the vacuum. The PAW files are Al_GW, O, F, H, N_GW and C. Each energy is the difference of two self-consistent total energies, with and without the hole (ΔSCF). The hole is spherical and has no spin, and the rest of the core is frozen. The runs have no spin. The electron leaves the slab. Our own classical correction turns the thin slab, with a hole in every cell, into a thick solid with one hole. It treats the hole as a charge in a layered dielectric (after Komsa and Pasquarello, Phys. Rev. Lett. 110, 095505, 2013), whose permittivity is the slab's own answer to a field in r²SCAN. With a hole the bands' fillings are held, with few or no empty bands, so VASP's warnings of too few bands and of their order are expected. The energy is minimised until a step gains under 3 meV, or for at most 16 steps (twice, if those still gain over 30), in PBEsol from the ground state's orbitals, and then in each other functional from the last one's. That aims at the state which grows out of the ground state, though where the hole pulls an empty level down, electrons can drift into it. Charges are Bader's, from critic2, and count the hole's own. They're only a rough guide to a shift, since a hole makes its atom's basin swell, and the border between two atoms of one element moves easily. So a species' gain of Bader electrons overstates what the hole draws from the slab, most of all where its atom is bonded to the surface. A bond here is a distance within about 0.4 Å of the sum of two covalent radii.", "scale": "The calculation gives only differences, so each functional is made to match one measured line of each element, which no shift depends on: N 1s at 405.52 eV in NH3 gas (as given by Jana and Herbert, 2023); C 1s at 290.84 eV in CH4 gas (as given by Wang and Chong, 2025); Al 2p3/2 at 72.7 eV from the Fermi level in aluminium (as given by Preobrajenski et al., 2021), with HSE06 made to match r²SCAN on AlCl3 gas instead; F 1s at 694.31 eV in HF gas (as given by Beach, 1985); O 1s at 539.9 eV in H2O gas (as given by Ozaki et al., 2016). ", "known_errors": "Our lab check was on OH, water and small molecules on oxides, half of them on TiO₂. r²SCAN missed 14 measured shifts between two lines of one element in one sample by 0.30 eV on average, or 11% of their mean size (HSE06 by 0.31 eV and PBEsol by 0.29 eV), and by 1.1 at most, and had the right sign in 14 of the 14 of 0.2 eV or more. It missed 4 distances between lines of unlike elements by 0.34 eV on average, or 0.16% (HSE06 by 0.26 eV and PBEsol by 0.53 eV), and by 0.5 at most. That met our own marks. It had no case like this one, with such a species on this sort of substrate, so these values' errors may be larger. The scale of Al is set in a metallic crystal, and carries over to other materials less well. On such scales r²SCAN's binding energies of gases were off from measurements by -0.1 to +0.1 eV for Sn, -1.2 to -0.3 eV for Ti, -1.1 to -0.3 eV for Cr, +0.3 to +0.4 eV for Fe and +0.2 to +0.9 eV for Co (at most 0.3%), and no other element was tested. A distance between such a line and another element's has that error too, and shifts between like compounds should be surer. On the molecules by which we chose the PAW files, r²SCAN's shifts differed on average from those of all-electron PySCF, whose whole core relaxes, by 0.04 eV for N (1%; 8 molecules; 0.02 eV in the final-state part alone), 0.05 eV for C (1%; 10 molecules; 0.03 eV in the final-state part alone), 0.15 eV for Al (6%; 6 molecules; 0.09 eV in the final-state part alone), 0.03 eV for F (3%; 8 molecules; 0.01 eV in the final-state part alone) and 0.03 eV for O (2%; 8 molecules; 0.05 eV in the final-state part alone). In tests on a few insulators and semiconductors, a line moved by 0.03 eV on average and 0.16 at most with the holes twice as far apart, at the same coverage (21 holes, in PBEsol); by 0.03 eV on average and 0.10 at most with a thicker slab (9 holes, in PBEsol); by 0.01 eV on average and 0.08 at most with a finer k-mesh (15 holes, in PBEsol); by 0.03 eV on average and 0.13 at most with a cutoff of 600 eV and exact projectors (9 holes, in r²SCAN). Between our thin slabs of one compound, the distance of the substrate's own lines from each other varies by up to about 0.4 eV (0.7 in SrTiO₃). No shift of a surface species from a free molecule was checked against measurements, and such a one also has the error of the face's vacuum level. The lines are for this coverage, and include the field of the species in the other cells. In three PBEsol tests outside metals, a quarter of the coverage moved a line by 0.14 to 0.37 eV, or 14 to 27% of the species' change to the vacuum level. A line also depends on its structure: bonds 0.02 Å shorter moved one molecule's Hf 4f by 0.22 eV.", "substrate": {"about": "Its own lines are of a hole on one atom near the clean slab's middle, which is only 5 Å under its outermost atoms, moved by their initial-state shifts to the mean of that element's atoms there.", "binding_energy_eV": {"Al 2p3/2": {"r²SCAN": 81.18, "HSE06": 81.2, "PBEsol": 80.92}, "O 1s": {"r²SCAN": 537.72, "HSE06": 537.72, "PBEsol": 537.74}}, "standard_deviation_of_those_atoms'_levels_in_r²SCAN_eV": {"Al": 0.41, "O": 0.36}, "electronic_permittivity_in_the_slab's_middle_in_r²SCAN": 2.7, "change_of_the_vacuum_level_from_the_clean_face's_in_r²SCAN_eV": -0.76}, "lines": [{"line": "N 1s", "atom": "N1", "which_is": "N in aniline, bonded to 2 H and C, and to Al of the surface", "atoms_like_it_with_itself": 1, "bond_lengths_ang": {"H": [1.02, 1.02], "C": [1.45], "surface Al": [2.03]}, "height_over_the_clean_face's_outermost_heavy_atom_ang": 0.2, "binding_energy_eV": {"r²SCAN": 407.25, "HSE06": 407.32, "PBEsol": 407.21}, "shifts": [{"from": "free aniline's N bonded to 2 H and C", "eV": {"r²SCAN": 1.97, "HSE06": 2.04, "PBEsol": 1.9}, "initial-state_part_in_r²SCAN_eV": 2.76, "final-state_part_in_r²SCAN_eV": -0.79}], "in_r²SCAN": {"bader_charge_without_and_with_the_hole_e": [-1.35, -1.29], "species'_gain_of_bader_electrons_with_the_hole": 0.11, "correction_for_the_hole's_images_already_included_eV": 3.01}}, {"line": "C 1s", "atom": "C2", "which_is": "C in aniline, bonded to 2 C and N", "atoms_like_it_with_itself": 1, "bond_lengths_ang": {"C": [1.39, 1.39], "N": [1.45]}, "height_over_the_clean_face's_outermost_heavy_atom_ang": 0.5, "binding_energy_eV": {"r²SCAN": 292.24, "HSE06": 292.32, "PBEsol": 292.26}, "shifts": [{"from": "free aniline's C bonded to N and 2 C", "eV": {"r²SCAN": 0.9, "HSE06": 0.91, "PBEsol": 0.86}, "initial-state_part_in_r²SCAN_eV": 1.75, "final-state_part_in_r²SCAN_eV": -0.85}], "in_r²SCAN": {"bader_charge_without_and_with_the_hole_e": [0.12, -0.89], "species'_gain_of_bader_electrons_with_the_hole": 0.08, "correction_for_the_hole's_images_already_included_eV": 3.07}}, {"line": "C 1s", "atom": "C3", "which_is": "C in aniline, bonded to H and 2 C", "atoms_like_it_with_itself": 5, "bond_lengths_ang": {"H": [1.08], "C": [1.39, 1.39]}, "height_over_the_clean_face's_outermost_heavy_atom_ang": 1.0, "binding_energy_eV": {"r²SCAN": 290.89, "HSE06": 290.96, "PBEsol": 290.91}, "shifts": [{"from": "free aniline's C bonded to H and 2 C (the one at 290.08 eV in r²SCAN, 1.39 and 1.39 Å from its heavy neighbours)", "eV": {"PBEsol": 0.77}, "initial-state_part_in_r²SCAN_eV": 1.53, "final-state_part_in_r²SCAN_eV": -0.71}], "in_r²SCAN": {"bader_charge_without_and_with_the_hole_e": [-0.07, -1.23], "species'_gain_of_bader_electrons_with_the_hole": 0.07, "range_of_the_like_atoms'_initial-state_shifts_from_this_one_eV": [-0.08, 0.11], "correction_for_the_hole's_images_already_included_eV": 3.1}}, {"line": "Al 2p3/2", "atom": "Al4", "which_is": "surface Al bonded to 4 O and F, and to N of the species", "atoms_like_it_with_itself": 1, "bond_lengths_ang": {"O": [1.83, 1.87, 1.92, 2.13], "F": [1.83], "species N": [2.03]}, "height_over_the_clean_face's_outermost_heavy_atom_ang": -1.7, "binding_energy_eV": {"r²SCAN": 81.52, "HSE06": 81.51, "PBEsol": 81.21}, "shifts": [{"from": "the substrate's own line", "eV": {"r²SCAN": 0.34, "HSE06": 0.31, "PBEsol": 0.29}, "initial-state_part_in_r²SCAN_eV": 0.3, "final-state_part_in_r²SCAN_eV": 0.04}], "in_r²SCAN": {"bader_charge_without_and_with_the_hole_e": [2.51, 2.94], "correction_for_the_hole's_images_already_included_eV": 2.77}}, {"line": "F 1s", "atom": "F5", "which_is": "surface F bonded to Al", "atoms_like_it_with_itself": 1, "bond_lengths_ang": {"Al": [1.67]}, "height_over_the_clean_face's_outermost_heavy_atom_ang": 0.3, "binding_energy_eV": {"r²SCAN": 691.37, "HSE06": 691.33, "PBEsol": 691.34}, "in_r²SCAN": {"bader_charge_without_and_with_the_hole_e": [-0.86, 0.0], "correction_for_the_hole's_images_already_included_eV": 2.97}}, {"line": "Al 2p3/2", "atom": "Al6", "which_is": "surface Al bonded to F and 3 O", "atoms_like_it_with_itself": 1, "bond_lengths_ang": {"F": [1.66], "O": [1.76, 1.85, 1.85]}, "height_over_the_clean_face's_outermost_heavy_atom_ang": -1.6, "binding_energy_eV": {"r²SCAN": 81.11, "HSE06": 81.14, "PBEsol": 80.86}, "shifts": [{"from": "the substrate's own line", "eV": {"r²SCAN": -0.07, "HSE06": -0.06, "PBEsol": -0.06}, "initial-state_part_in_r²SCAN_eV": -0.49, "final-state_part_in_r²SCAN_eV": 0.42}], "in_r²SCAN": {"bader_charge_without_and_with_the_hole_e": [2.49, 2.95], "correction_for_the_hole's_images_already_included_eV": 2.75}}], "agreement_of_the_functionals": {"shifts_whose_sign_they_agree_on": 4, "shifts_whose_sign_they_disagree_on": 0, "other_shifts_within_0.1_eV_of_zero_in_one_or_more": 1, "their_mean_span": "0.06 eV, or 7% of the shifts' mean size"}, "clean_face's_top_atoms'_binding_energies_in_r²SCAN_eV": ["F bonded to 2 Al, 0.0 Å deep: 692.31", "F bonded to 2 Al, 1.3 Å deep: 693.33", "Al bonded to 2 F and 2 O, 1.0 Å deep: 81.18", "Al bonded to 2 F and 2 O, 2.4 Å deep: 81.94", "F bonded to Al, 0.5 Å deep: 690.53", "F bonded to Al, 1.5 Å deep: 691.86", "Al bonded to 2 F and 3 O, 1.5 Å deep: 81.08", "Al bonded to F and 4 O, 2.0 Å deep: 82.10", "Al bonded to 4 O and 2 F, 2.7 Å deep: 81.97", "Al bonded to 4 O, 2.9 Å deep: 80.53", "Al bonded to 4 O, 2.7 Å deep: 81.53"], "structure": {"about": "In Å, with z along the outward normal. The atoms with lines are numbered, and the rest of the species and the slab's nearest atoms follow.", "cell_ang": [[10.363, 0.0, 0.0], [-0.074, 10.699, 0.0], [0.0, 0.0, 23.0]], "atoms": ["N1 0.00 0.00 0.00", "C2 -1.38 0.33 0.31", "C3 -3.07 1.97 0.75", "Al4 0.49 0.10 -1.97", "F5 1.26 -3.13 0.09", "Al6 0.76 -5.19 -1.83", "C -1.74 1.66 0.50", "C -4.03 0.97 0.79", "C -3.67 -0.36 0.58", "C -2.34 -0.68 0.35", "H 0.20 -0.97 0.27", "H 0.63 0.59 0.54", "H -0.99 2.44 0.44", "H -3.35 3.01 0.89", "H -5.07 1.22 0.98", "H -4.41 -1.14 0.59", "H -2.04 -1.71 0.18", "F 1.04 -6.05 -0.45", "Al 2.31 -2.83 -1.18", "O -0.32 -3.86 -2.25", "F 1.86 1.23 -1.50", "O -0.98 -0.90 -2.39", "O 2.35 -4.33 -2.25", "O -0.48 -6.26 -2.71", "O 1.60 -1.41 -1.99", "O -0.68 1.52 -2.55", "O 1.46 0.41 -3.85", "Al -1.42 -4.83 -3.42", "Al -2.02 0.40 -2.98", "F -3.75 3.82 -1.74", "F 3.90 -2.55 -0.74", "Al 2.39 -1.23 -3.66", "Al 2.81 1.44 -3.01", "Al -0.50 -2.38 -3.16", "O 1.75 -7.68 -3.39", "Al -0.03 -7.78 -3.43", "O -0.14 -4.96 -4.88", "O 0.90 -2.29 -4.25", "O -3.69 1.01 -2.53", "O 3.77 -0.08 -2.89", "O -3.90 -1.62 -2.81"]}, "run_times": ["the ground state of a slab in VASP, in PBEsol and then r²SCAN and then HSE06, with its answer to a field (117 atoms): 652 s on 16 vCPUs (AMD EPYC).", "a core hole of a slab in VASP, in PBEsol and then r²SCAN and then HSE06, 6 runs (117 atoms): 375 to 573 s each on 16 vCPUs (AMD EPYC, Intel Xeon)."]}